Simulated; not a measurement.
{"formula": "Ra2TcF8", "space_group": "C2/m", "property": "band gap", "method": {"name": "HSE06, without phonons or spin–orbit coupling", "program": "dft", "known_error": "In our one test on a magnet of a 4d or 5d metal HSE06's gap was about 2 eV wider than the measured one, and in 44 magnetic insulators of 3d metals it missed by 0.7 eV on average."}, "notes": ["The least direct gap is taken within one spin.", "HSE06's band edges were sought on its k-mesh, at points where the ground state's bands lie at or near their edges, and where its own levels pointed to a narrower gap. So a place that symmetry doesn't fix is usually taken from those bands, and is only rough.", "Excitations within a partly filled d shell can absorb light far below this gap.", "Spin–orbit coupling, which is left out, may change this gap.", "Coordinates of k are in the reciprocal axes of the conventional cell.", "The remaining notes are on the crystal's structure and ground state.", "Nearly all the compounds of Ra from which the hull is built are copies of like elements' compounds, so a missing competing phase is likelier than usual.", "r²SCAN can choose the wrong magnetic order, or give one to a crystal that really has none."], "caution": "The crystal's structure or ground state is in some doubt; see the notes after the results.", "values": {"band_gap_eV": 4.32, "gap_type": "between opposite spins", "valence_top_at": "near k = (0.61, 0, −0.49)", "conduction_bottom_at": "zone-boundary point k = (1, 0, 0)", "least_direct_gap_eV": 5.44, "least_direct_gap_at": "zone-boundary point k = (0.5, 0.5, −0.5)", "band_gap_with_spin_orbit_eV": null}, "structure": {"cell": {"a": 10.961, "b": 8.169, "c": 5.063, "beta": 109.25}, "sites": [["Ra", "4i", 0.3337, 0, 0.6411], ["Tc", "2a", 0, 0, 0], ["F", "4i", 0.1088, 0, 0.7701], ["F", "4i", 0.4114, 0, 0.1946], ["F", "8j", 0.1142, 0.166, 0.2352]], "relaxed_in": "r²SCAN", "starting_structure": "a guess, made by putting other elements into another crystal's structure, with its cell estimated from like compounds, by learned potentials and a fit to DFT's volumes"}, "ground_state": {"method": "r²SCAN", "program": "dft", "energy_above_hull_meV_per_atom": 0, "band_gap_eV": 2.69, "band_gap_with_spin_orbit_eV": 2.66, "magnetic_order": "ferromagnetic", "kind_of_order_is_decided_in_this_method": false}, "notes_on_the_results": {"notes": ["The valence top is in the majority spin, and the conduction bottom in the other.", "HSE06 with spin–orbit coupling isn't set up here for magnets. The change that the coupling makes in r²SCAN would leave a gap of 4.29 eV, but what it does to this partly filled shell there needn't hold in HSE06.", "The remaining notes are on the crystal's structure and ground state.", "The magnetic order is undecided, since the lowest states are too close to rank with confidence."]}, "run_times": {"this_property": ["HSE06 single point with band energies (11 atoms, 36 k-points, bands at 7 k-points, spin-polarised): 41 s on 16 vCPUs (Intel Xeon)."]}}